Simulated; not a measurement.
{"film": "amorphous Nb₂O₅", "guest": "W", "charge": "+6", "method": "Plane-wave PAW DFT in our DFT code, at Γ, in fixed periodic cells with one added atom of the guest. Many starts were proposed by a learned potential, and r²SCAN found every structure here, with a cutoff of 330 eV, coarse grids and a held total spin. Energies are single points at those structures, with a free spin and the program's search for lower electronic states, in r²SCAN, r²SCAN+rVV10 and PBEsol at 570 eV, and in HSE06 and DD-PBE0 at 510 eV. (The cutoffs are smooth, and the program's warnings quote their upper ends, 10% higher.) Another method may prefer another site, spin or path than r²SCAN's. DD-PBE0 is PBE0 with 1/ε∞ of exact exchange, here 0.21. A full shell with a wide gap was tested for a magnetic state only in r²SCAN. There is no spin–orbit coupling, and no thermal or zero-point term. A cell's highest filled and lowest empty Kohn–Sham levels are given where they lie at the guest, shifted for its images, which can put them outside the gap.", "cells": "The film is modelled by 6 periodic cells, with no surface, which were chosen from 8 for a low energy and a wide gap. First the learned potential PET-MAD-S 1.6 quenched them from the melt at a median rate of about 60 K/ps, with springs to keep hot anions from pairing. r²SCAN, in an earlier build of our DFT code, then aged each by keeping whichever of over 100 local disturbances lowered it, and r²SCAN+rVV10 relaxed it to zero stress. This record uses 2 of them.", "check_against_measurements": "This film and charge haven't been checked. In the method's main check, which it missed, singly charged ions' barriers in SiO₂ and As₂Se₃ were about a quarter too low. Six looser comparisons were from 56% too low to 31% too high, and four disputed or doubtful measurements were missed by factors of 2 to 9.", "known_errors": "Cells' barriers scatter by a median 21% of their mean. A missed chain leaves a barrier too high, and a missed site too low. Searched twice as hard from another seed, 11 barriers under 2.8 eV moved by a mean of 7% (37% at worst). Higher ones are usually too high: 11 moved by a mean of 12% (39% at worst), mostly downwards. The RPA, at r²SCAN's structures, differed from 113 full shells' barriers by a mean of 4%, and VASP's r²SCAN from 14 barriers by 1%. In cells four times as large, 9 barriers at charge +1 moved by a mean of 1.4%, and 3 other saddles weren't found again. Real films have rarer and deeper traps, and other defects, than a few small cells do.", "film_alone": {"atoms_in_a_cell": {"Nb": 30, "O": 75}, "density_g_per_cm3": 4.68, "r²SCAN_permittivity_at_Γ_as_a_median_of_three_cells": {"static": 28.26, "optical": 4.8}, "gap_at_Γ_eV": {"r²SCAN": 3.12, "r²SCAN+rVV10": 3.12, "PBEsol": 2.72, "HSE06": 4.12, "DD-PBE0": 4.53}}, "definitions": "A cell's barrier is the highest top on the lowest chain of hops found that takes the guest from its lowest site to a site at least 10 Å away, and counts from the lowest site. The search, in r²SCAN, pulled the guest from the low sites in many directions, ran elastic bands between some of them, converged the saddles that mattered, and relaxed to both sides of each. The other methods were run only at the first site and r²SCAN's one or two highest tops, so they can miss their own highest. It's that atom's own barrier, with no field and no other defect. The charge is the whole cell's, and the barrier has no correction for its images. The film's strain energy is that of its atoms as they stand, with the guest taken away, over the untouched film. Its lasting change compares the last site with the first, each emptied and relaxed. Two of the film's atoms count as bonded up to 0.33 Å over their covalent radii's sum, unless both are Si, Ge, B or P and they share two or more N, O or C neighbours. A bond is listed as broken or made only if their distance also changes by over 0.5 Å, and a metal's contacts with metals, Si or Ge aren't listed.", "this_charge's_mean_energy_over_the_stablest_at_mid-gap_eV": {"r²SCAN": 0.0, "HSE06": 0.0}, "mean_barrier_eV": {"r²SCAN": 4.06, "r²SCAN+rVV10": 4.04, "PBEsol": 3.72, "HSE06": 4.19, "DD-PBE0": 4.14}, "methods_spread_percent_of_r²SCAN's": 12, "methods_agree_on_the_cells'_order": true, "rates": {"about": "log₁₀ of the rate a second of such a move, from each method's mean barrier, with an assumed prefactor of 10¹³ a second, no field, and the film and the charge unchanged. An error of 0.2 eV is 1.5 powers of ten at 400 °C.", "100 °C": {"r²SCAN": -41.8, "r²SCAN+rVV10": -41.6, "PBEsol": -37.2, "HSE06": -43.6, "DD-PBE0": -42.9, "r²SCAN's_slowest_and_fastest_cells": [-45.3, -38.4]}, "400 °C": {"r²SCAN": -17.4, "r²SCAN+rVV10": -17.2, "PBEsol": -14.9, "HSE06": -18.4, "DD-PBE0": -18.0, "r²SCAN's_slowest_and_fastest_cells": [-19.3, -15.5]}}, "by_cell": {"cell 1": {"search": "281 pulls and 13 bands met 291 sites and 7 converged saddles, in 18,291 force calls, of which the last 1,430 gained little or nothing.", "barrier_eV": {"r²SCAN": 3.8, "r²SCAN+rVV10": 3.81, "PBEsol": 3.36, "HSE06": 3.81, "DD-PBE0": 3.8, "RPA on r²SCAN's orbitals, at Γ only, with a screening cutoff of 400 eV": 3.86}, "r²SCAN": {"lowest_site": {"film's_bonds_changed": {"broken": {"Nb–O": 16}, "made": {"Nb–O": 12}}, "neighbours_Å": "O 1.71, O 1.83, O 1.89, O 2.02, O 2.08, O 2.30", "guest's_Bader_charge_e": 3.11, "cell's_moment_μB": 0, "film's_strain_energy_eV": 13.8, "atoms_within_3.6_Å_of_the_guest_xyz": "O -0.07 1.71 0.03; O -0.72 -0.31 1.65; O 1.85 -0.06 0.39; O -0.16 -0.13 -2.01; O -1.79 -0.96 -0.43; O 0.43 -2.25 -0.19; Nb -1.58 -2.85 -0.22; O -2.62 1.15 -1.58; Nb -2.26 -0.47 -2.50; Nb 3.15 1.32 0.66"}, "highest_top": {"distance_from_the_lowest_site_Å": 10.3, "film's_bonds_changed_since_then": {"broken": {"Nb–O": 29}, "made": {"Nb–O": 31}}, "neighbours_Å": "O 1.74, O 1.78, O 1.79, O 1.85, O 2.65, O 2.85", "guest's_Bader_charge_e": 2.91, "cell's_moment_μB": 0, "film's_strain_energy_eV": 16.45, "atoms_within_3.6_Å_of_the_guest_xyz": "O -1.32 0.00 1.13; O 0.32 1.75 0.09; O -0.26 -0.28 -1.75; O 1.51 -0.79 0.73; O 2.20 0.38 -1.44; O 0.56 -2.63 -0.93; Nb 2.14 -1.59 -1.22; Nb -1.52 2.42 0.86; O -2.76 1.58 -0.29; O 1.32 0.74 3.00; Nb 1.44 -1.16 2.86; Nb 1.31 0.77 -3.09; O 0.51 -2.71 2.19"}, "hops": [{"top_eV": 3.09, "top_is": "the highest point of a pull or a band, as no saddle converged", "neighbours_at_the_top_Å": "O 1.73, O 1.78, O 1.91, O 1.96, O 2.09", "next_site_eV": 0.49, "neighbours_there_Å": "O 1.75, O 1.79, O 1.84, O 1.93, O 2.06", "guest_moves_Å": 0.9, "film's_largest_move_Å": 1.6, "lesser_sites_passed": 1}, {"top_eV": 3.11, "top_is": "the highest point of a pull or a band, as no saddle converged", "neighbours_at_the_top_Å": "O 1.71, O 1.72, O 1.94, O 2.08, O 2.26, O 2.40", "next_site_eV": 0.34, "neighbours_there_Å": "O 1.71, O 1.77, O 1.87, O 2.01, O 2.03", "guest_moves_Å": 2.5, "film's_largest_move_Å": 2.3, "lesser_sites_passed": 7}, {"top_eV": 3.46, "neighbours_at_the_top_Å": "O 1.72, O 1.82, O 1.88, O 1.95, O 2.08, O 2.58", "next_site_eV": 0.55, "neighbours_there_Å": "O 1.74, O 1.86, O 1.89, O 1.90, O 1.93, O 2.39", "guest_moves_Å": 6.4, "film's_largest_move_Å": 4.5, "lesser_sites_passed": 8}, {"top_eV": 3.34, "top_is": "the highest point of a pull or a band, as no saddle converged", "neighbours_at_the_top_Å": "O 1.75, O 1.90, O 1.94, O 2.03, O 2.06, O 2.10, O 2.35", "next_site_eV": 0.82, "neighbours_there_Å": "O 1.76, O 1.80, O 1.86, O 1.89, O 1.99", "guest_moves_Å": 0.6, "film's_largest_move_Å": 1.9, "lesser_sites_passed": 5}, {"top_eV": 2.9, "top_is": "the highest point of a pull or a band, as no saddle converged", "neighbours_at_the_top_Å": "O 1.77, O 1.83, O 1.94, O 1.95, O 1.95, O 2.74, O 2.76", "next_site_eV": 0.92, "neighbours_there_Å": "O 1.76, O 1.77, O 1.92, O 1.92, O 1.93", "guest_moves_Å": 0.4, "film's_largest_move_Å": 0.9}, {"top_eV": 3.8, "top_is": "the highest point of a pull or a band, as no saddle converged", "neighbours_at_the_top_Å": "O 1.74, O 1.78, O 1.79, O 1.85, O 2.65, O 2.85", "next_site_eV": 2.29, "neighbours_there_Å": "O 1.75, O 1.78, O 1.81, O 2.02, O 2.09", "guest_moves_Å": 3.9, "film's_largest_move_Å": 3.1, "lesser_sites_passed": 1}], "film's_bonds_changed_at_the_end": {"broken": {"Nb–O": 30}, "made": {"Nb–O": 32}}, "lasting_change_in_the_film_eV": -1.46}}, "cell 2": {"search": "137 pulls and 5 bands met 146 sites and 9 converged saddles, in 8,047 force calls, of which the last 5,368 gained little or nothing.", "barrier_eV": {"r²SCAN": 4.31, "r²SCAN+rVV10": 4.27, "PBEsol": 4.09, "HSE06": 4.57, "DD-PBE0": 4.48}, "r²SCAN": {"lowest_site": {"film's_bonds_changed": {"broken": {"Nb–O": 17}, "made": {"Nb–O": 14}}, "neighbours_Å": "O 1.76, O 1.83, O 1.88, O 1.89, O 1.94", "guest's_Bader_charge_e": 3.15, "cell's_moment_μB": 0, "film's_strain_energy_eV": 13.21, "atoms_within_3.6_Å_of_the_guest_xyz": "O -1.72 -0.01 -0.39; O 0.69 -1.68 -0.23; O -0.07 -0.24 1.86; O 0.84 0.48 -1.62; O 0.55 1.82 0.35; O -1.25 -2.58 1.36; Nb 0.94 2.60 -1.60; O 2.84 -0.54 1.56; O -1.07 2.26 -2.14; Nb 0.24 -3.40 0.62; O -2.81 -0.29 2.06; Nb -1.27 -1.47 3.03"}, "highest_top": {"distance_from_the_lowest_site_Å": 3.9, "film's_bonds_changed_since_then": {"broken": {"Nb–O": 3}, "made": {"Nb–O": 7}}, "neighbours_Å": "O 1.75, O 1.81, O 1.87, O 1.95, O 2.29, O 2.32, O 2.77", "guest's_Bader_charge_e": 3.1, "cell's_moment_μB": 0, "film's_strain_energy_eV": 16.25, "atoms_within_3.6_Å_of_the_guest_xyz": "O 1.75 -0.09 0.04; O -0.45 -0.10 1.75; O -0.60 1.41 -1.08; O 0.11 -1.43 -1.31; O -2.25 -0.29 -0.32; O 0.69 2.07 0.78; O 1.09 -2.45 0.70; Nb 0.89 3.02 -0.70; Nb -2.65 1.19 -1.47; Nb 2.73 -1.81 -0.51; O -1.58 -2.92 0.05; Nb -0.02 -3.47 -0.70"}, "hops": [{"top_eV": 4.31, "top_is": "the highest point of a pull or a band, as no saddle converged", "neighbours_at_the_top_Å": "O 1.75, O 1.81, O 1.87, O 1.95, O 2.29, O 2.32, O 2.77", "next_site_eV": 0.95, "neighbours_there_Å": "O 1.77, O 1.97, O 1.98, O 1.99, O 2.02, O 2.11, O 2.13", "guest_moves_Å": 4.3, "film's_largest_move_Å": 1.7, "lesser_sites_passed": 3}, {"top_eV": 2.94, "neighbours_at_the_top_Å": "O 1.80, O 1.80, O 1.86, O 1.99, O 2.04, O 2.67", "next_site_eV": 1.87, "neighbours_there_Å": "O 1.78, O 1.78, O 1.85, O 2.00, O 2.02, O 2.56", "guest_moves_Å": 1.8, "film's_largest_move_Å": 0.9, "lesser_sites_passed": 1}, {"top_eV": 3.68, "neighbours_at_the_top_Å": "O 1.75, O 1.86, O 1.90, O 1.93, O 2.02, O 2.67", "next_site_eV": 2.83, "neighbours_there_Å": "O 1.83, O 1.86, O 1.93, O 1.95, O 1.97, O 2.09", "guest_moves_Å": 2.4, "film's_largest_move_Å": 1.0, "lesser_sites_passed": 3}, {"top_eV": 4.15, "top_is": "the highest point of a pull or a band, as no saddle converged", "neighbours_at_the_top_Å": "O 1.76, O 1.78, O 1.82, O 1.84", "next_site_eV": 3.21, "neighbours_there_Å": "O 1.83, O 1.89, O 1.90, O 1.94, O 1.97, O 1.98", "guest_moves_Å": 2.7, "film's_largest_move_Å": 2.3, "lesser_sites_passed": 1}, {"top_eV": 3.95, "neighbours_at_the_top_Å": "O 1.85, O 1.87, O 1.97, O 1.97, O 2.06, O 2.18, O 2.38", "next_site_eV": 2.49, "neighbours_there_Å": "O 1.74, O 1.80, O 1.84, O 1.97, O 1.99, O 2.85", "guest_moves_Å": 1.1, "film's_largest_move_Å": 1.2, "lesser_sites_passed": 1}, {"top_eV": 3.48, "neighbours_at_the_top_Å": "O 1.71, O 1.80, O 1.81, O 1.85, O 2.81", "next_site_eV": 2.91, "neighbours_there_Å": "O 1.75, O 1.78, O 1.87, O 1.96, O 1.98", "guest_moves_Å": 1.3, "film's_largest_move_Å": 1.3}], "film's_bonds_changed_at_the_end": {"broken": {"Nb–O": 13}, "made": {"Nb–O": 13}}, "lasting_change_in_the_film_eV": -0.12}}}, "doubts": ["Some of these results are doubtful; see the notes after them."], "notes_on_the_results": {"doubts": ["The highest top in cell 1 is the highest point of a pull or a band, as no saddle converged, so it's rough, and more often too high than too low.", "The search in cell 1 was still finding lower chains or sites near its end.", "The highest top in cell 2 is the highest point of a pull or a band, as no saddle converged, so it's rough, and more often too high than too low."]}, "run_times": ["further relaxations at one charge, in r²SCAN at the searches' cutoff, in our DFT code, 2 runs (106 atoms): 118 to 124 s each on one H100.", "a stretch of the search for hops, in r²SCAN at the searches' cutoff, in our DFT code, 4 runs (106 atoms): 360 to 1,509 s each on one H100.", "searches for saddles and their ends with a learned potential, and not DFT, 4 runs (106 atoms): 719 to 958 s each on one shared H100.", "single points in r²SCAN, with the search for lower states, in our DFT code, 8 runs (105 to 106 atoms): 334 to 2,271 s each on 8 vCPUs (AMD EPYC 9755).", "single points in r²SCAN, then r²SCAN+rVV10, then PBEsol, with the search for lower states, in our DFT code, 5 runs (106 atoms): 128 to 235 s each on 8 vCPUs (AMD EPYC 9755).", "single points in HSE06, then DD-PBE0, with the search for lower states, in our DFT code, 5 runs (106 atoms): 16 to 24 s each on one H100.", "relaxations of the film with the guest taken out, in r²SCAN at the searches' cutoff, in our DFT code, 2 runs (105 atoms): 530 to 644 s each on 4 vCPUs (AMD EPYC 9755).", "single point with r²SCAN, then the RPA, in our DFT code, 2 runs (106 atoms): 39 to 48 s each on one H100."]}